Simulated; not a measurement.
{"formula": "Ca11Al14O32", "space_group": "C2", "property": "large polarons", "method": {"name": "r²SCAN, by Fröhlich's model and Feynman's solution of it, from the band masses, the Born charges and the vibrations at Γ", "program": "dft", "known_error": "In our tests on six simple semiconductors and halides, the electrons' coupling lay within 20% of the value that follows from measurements in five (listed by Devreese, arXiv:cond-mat/0004497) and was half of it in CuCl (whose measured phonon we took from memory), and holes, edges of d or f bands and compounds of Pb, Bi or Po weren't tested."}, "notes": ["Masses are in electron masses, at the polar phonons' energy from each band edge, and α is the Fröhlich coupling. The model leaves out short-range forces, which can trap a carrier whatever its α.", "Here k is in the reciprocal vectors of the cell that is given.", "The remaining notes are on the crystal's structure and ground state.", "The gap in r²SCAN is typically 20 to 30% too narrow, by our tests."], "values": {"electron_frohlich_coupling": 2.49, "electron_polaron_binding_meV": 172, "electron_polaron_mass_m_e": 0.9, "hole_frohlich_coupling": null, "hole_polaron_binding_meV": null, "hole_polaron_mass_m_e": null, "mean_longitudinal_polar_phonon_meV": 67}, "structure": {"cell": {"a": 16.972, "b": 11.986, "c": 11.945, "beta": 134.74}, "sites": [["Ca", "2a", 0, 0, 0], ["Ca", "2a", 0, 0.4742, 0], ["Ca", "2b", 0, 0.7275, 0.5], ["Ca", "4c", 0.1124, 0.8637, 0.8609], ["Ca", "4c", 0.1338, 0.3558, 0.3882], ["Ca", "4c", 0.2477, 0.1111, 0.6321], ["Ca", "4c", 0.2499, 0.6098, 0.8871], ["Al", "2a", 0, 0.7359, 0], ["Al", "2b", 0, 0.9886, 0.5], ["Al", "4c", 0.017, 0.5936, 0.2498], ["Al", "4c", 0.0176, 0.1269, 0.2868], ["Al", "4c", 0.1255, 0.3592, 0.8735], ["Al", "4c", 0.2263, 0.8772, 0.2124], ["Al", "4c", 0.2325, 0.8434, 0.7496], ["Al", "4c", 0.2492, 0.6098, 0.6251], ["O", "4c", 0.0325, 0.2602, 0.7382], ["O", "4c", 0.0434, 0.4652, 0.8492], ["O", "4c", 0.0556, 0.6449, 0.1548], ["O", "4c", 0.0622, 0.0582, 0.4525], ["O", "4c", 0.0644, 0.6787, 0.748], ["O", "4c", 0.0683, 0.0458, 0.8844], ["O", "4c", 0.0948, 0.8274, 0.034], ["O", "4c", 0.1008, 0.8968, 0.6555], ["O", "4c", 0.1475, 0.5534, 0.436], ["O", "4c", 0.1497, 0.1633, 0.3613], ["O", "4c", 0.1805, 0.4235, 0.2456], ["O", "4c", 0.1918, 0.0145, 0.2232], ["O", "4c", 0.1926, 0.7106, 0.6571], ["O", "4c", 0.2148, 0.4128, 0.8607], ["O", "4c", 0.2174, 0.3052, 0.0659], ["O", "4c", 0.2189, 0.2957, 0.6302]], "relaxed_in": "r²SCAN", "starting_structure": "a calculated one from the Materials Project"}, "ground_state": {"method": "r²SCAN", "program": "dft", "energy_above_hull_meV_per_atom": 14, "magnetic_order": "none"}, "notes_on_the_results": {"notes": ["ε∞ is 2.55 and ε₀ is 6.11, and 1/ε∞ − 1/ε₀, as a mean over directions, is 0.228. The longitudinal polar modes that screen most lie between 32 and 117 meV. One mean stands for them only roughly.", "Electrons, at Γ: the conductivity mass is 0.55, and α uses ⟨√m⟩² = 0.55. Summed over the polar modes, α is 2.49, and with a mean phonon of 67 meV the length √(ħ/2mω) is 10.2 Å. The polaron is bound by 172 meV, and its mass is 0.90.", "Holes, at the zone-boundary point k = (1, 0, −0.5): the conductivity mass is 24, and α uses ⟨√m⟩² = 62, over 2 bands. Summed over the polar modes, α is 26.39, and with a mean phonon of 67 meV the length √(ħ/2mω) is 1.0 Å. The polaron is bound by 5110 meV, and its mass is 110000. With the band's anisotropy, the coupling is taken to add to the polaron's mass as α = 22.52 would in a round band. The bands' mixing, which is left out, would make the polaron heavier. By direction and band, the masses run from about 31 to 470 or more, so one mass stands for them only roughly. The polaron's binding and mass are unsure, since so strongly coupled a carrier may well trap itself and hop, which a large polaron's model doesn't describe. None of these numbers for the holes counts as a value, since their band is so far from a parabola that the fitted conductivity mass may be far too light."]}, "run_times": {"this_property": ["r²SCAN DFPT Γ-point phonons, permittivity and Born charges with their ground state (57 atoms, 16 k-points, further k-points of its own for the field's response): 6.4 min on 16 vCPUs (AMD EPYC).", "r²SCAN single point with band energies, 2 runs (57 atoms, 16 k-points, bands at 105 k-points): 91 s to 4.2 min each on 16 vCPUs.", "Together these used 3.2 vCPU-hours."]}}